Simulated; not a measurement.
{"formula": "HfFeSi", "space_group": "Pnma", "property": "orbital make-up of the electronic states", "method": {"name": "r²SCAN, with Löwdin's projections of the states", "program": "our DFT code", "known_error": "In our tests on 61 crystals, our DFT code and VASP agreed within 0.05 eV on a centre and 1 point on a share nine times in ten, but another choice of orbitals often changes a share by 10 to 60% of itself, and typically moves a centre by 0.1 eV, or by 0.3 for an early metal's d and 0.7 for a metal's p."}, "notes": ["Our DFT code projects the states on free atoms' orbitals, made orthogonal by Löwdin's method, and our own script averages over energy, so counts and shares are approximate.", "A shell's centre is the mean energy of the middle 80% of its filled states, over all its element's atoms, and its marks are the means around their 10% and 90% points. Its count includes its share of the bonds, so a formally empty shell has one too.", "Energies are from the Fermi level, and states are counted down to −12 eV, or −17 for Hf 5d and Si 3p. A shell may have gaps between its marks, so its centre is a mean and needn't be a level. Weight in a distant band can pull a mark far out, and the centre too.", "Densities of states are of both spins, and are converged to about 5%, except beside narrow peaks and in dips. Those at the Fermi level are averaged over about 0.1 eV, so beside a steep edge they take in its tail.", "The rest of the states lies in shells that aren't named, such as most elements' outer s, or in no orbital, as between the atoms. Most metals' empty p shells aren't projected on, so their neighbours' counts and shares take in part of that weight.", "These states are calculated without spin–orbit coupling, which would split Hf 5d.", "The remaining notes are on the crystal's structure and ground state.", "r²SCAN can give a metal moments that are too large, or that the real one lacks, and can choose the wrong order."], "values": {"filled_shells": {"Hf 5d": {"electrons_per_atom": 3.3, "centre_eV": -2.72, "lower_mark_eV": -7.0, "upper_mark_eV": -0.8}, "Fe 3d": {"electrons_per_atom": 6.8, "centre_eV": -2.63, "lower_mark_eV": -4.5, "upper_mark_eV": -0.9}, "Si 3p": {"electrons_per_atom": 3.2, "centre_eV": -3.68, "lower_mark_eV": -5.9, "upper_mark_eV": -1.4}}, "states_at_the_fermi_level_per_eV_per_atom": 0.21, "mean_states_per_eV_per_atom_in_ranges_from_the_fermi_level": {"−1.5 to 0 eV": 0.65, "−0.3 to 0 eV": 0.24, "0 to 0.3 eV": 0.39, "0 to 1.5 eV": 0.67}, "shares_at_the_fermi_level_percent": {"Fe 3d": 55, "Hf 5d": 33, "Si 3p": 7, "the rest": 5}, "states_at_the_fermi_level_per_eV_per_atom_of_its_element": {"Hf 5d": 0.2, "Fe 3d": 0.34, "Si 3p": 0.046}}, "structure": {"cell": {"a": 6.523, "b": 3.618, "c": 7.575}, "sites": [["Hf", "4c", -0.0339, 0.25, 0.1757], ["Fe", "4c", 0.3687, 0.25, 0.9398], ["Si", "4c", 0.236, 0.25, 0.6265]], "relaxed_in": "r²SCAN", "starting_structure": "a calculated one from the Materials Project"}, "ground_state": {"method": "r²SCAN", "program": "our DFT code", "energy_above_hull_meV_per_atom": 0, "magnetic_order": "ferromagnetic"}, "notes_on_the_results": {"notes": ["Within 1.5 eV of the Fermi level the density of states, per eV and atom and averaged over about 0.1 eV, is highest (1.13) at the lower end of that range. Within 1.5 eV of the Fermi level it is lowest (0.18) at −0.05 eV."]}, "run_times": {"this_property": ["Our DFT code, r²SCAN single point with density of states (12 atoms, 300 k-points, 1,620-point k-mesh for the density of states, spin-polarised): 1.8 min on 16 vCPUs (AMD EPYC)."]}}